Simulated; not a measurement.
{"formula": "AgBSe2", "space_group": "I-42d", "property": "refractive index and optical absorption", "method": {"name": "r²SCAN by independent particles, moved to HSE06's gap, without excitons, local fields, phonons or spin–orbit coupling", "program": "dft", "known_error": "In our tests on 54 crystals with direct gaps over 1.2 eV, it missed the refractive index measured below the gap by 3% on average, while Abbe numbers were about a quarter too high, and absorption near the edge was often only half the measured."}, "notes": ["The onsets share the error of HSE06's gap. In our tests on 80 compounds of Cu or Ag, HSE06 missed the measured gap by 0.35 eV on average, and was usually too narrow.", "The remaining notes are on the crystal's structure and ground state.", "r²SCAN puts Cu's and Ag's filled d levels too high, so such a compound's gap is typically 0.6 to 1.1 eV too narrow, and can close."], "values": {"refractive_index_at_long_wavelengths": 2.77, "electronic_permittivity": 7.7, "refractive_index_at_589_nm": 2.99, "refractive_index_at_589_nm_by_polarisation": {"across c": 3.04, "along c": 2.91}, "birefringence_at_long_wavelengths": 0.118, "birefringence_at_589_nm": 0.124, "abbe_number": null, "onset_of_direct_absorption_at_1_per_μm_eV": 2.89, "onset_above_band_gap_eV": 0.27, "onset_of_direct_absorption_at_10_per_μm_eV": 3.44, "direct_absorption_at_589_nm_per_μm": 0, "efficiency_of_an_ideal_solar_cell_0.5_μm_thick_by_direct_absorption_percent": 6.8}, "structure": {"cell": {"a": 5.79, "c": 9.119}, "sites": [["Ag", "4a", 0, 0, 0], ["B", "4b", 0, 0, 0.5], ["Se", "8d", 0.3302, 0.25, 0.125]], "relaxed_in": "r²SCAN", "starting_structure": "a calculated one from the Alexandria database"}, "ground_state": {"method": "r²SCAN", "program": "dft", "energy_above_hull_meV_per_atom": 54, "magnetic_order": "none"}, "notes_on_the_results": {"notes": ["Every transition is moved up by 0.48 eV, which makes the least direct gap 2.62 eV, as in HSE06. That is also its band gap.", "The transition across r²SCAN's least direct gap, at Γ, is allowed: its Kane energy 2|p|²/m is 3.59 eV, as a mean over polarisations (0.00 across c and 11 along c). That is summed over the 2 transitions within about 0.03 eV of the lowest.", "Some polarisation reaches 1 per μm at 2.65 eV, and at 3.07 eV all of them do, a spread of 0.42 eV. By axis, it is first reached at 3.07 eV across c and 2.65 eV along c.", "Up to 10 eV, the mean ε₂, smoothed, has a peak of 12 at 4.7 eV.", "The mean index rises by 0.2085 from 656 to 486 nm, for an Abbe number of 9.6, which doesn't count, since the crystal absorbs at or near those wavelengths.", "Sunlight (AM1.5G) offers 4.8 mA/cm² above the band gap of 2.62 eV, of which a film 500 nm thick on a mirror, with no reflection at its front, absorbs 3.2. With only the radiative loss of a perfect absorber with that gap, a film's efficiency would be 6.8%."]}, "run_times": {"this_property": ["HSE06 single point with band energies (8 atoms, 75 k-points, bands at 5 k-points): 26 s on 16 vCPUs (AMD EPYC).", "r²SCAN single point with independent-particle optics, 2 runs (8 atoms, 5×5×5 k-mesh): 8 s (1 k-point for the optics, 14 empty bands) and 66 s (31 empty bands) on 4 vCPUs (AMD EPYC).", "Together these used 12 vCPU-minutes."]}}